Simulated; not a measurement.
{"formula": "CaCdSn2Se4", "space_group": "P2/m", "property": "point defect", "of": {"defect": "Sn on Cd's site"}, "method": {"name": "r²SCAN+rVV10 supercell at one k-point, searched from several starting structures in PBEsol, corrected for its size, and set against HSE06's band edges", "program": "VASP 6.6.1, with our DFT code for the band edges and the permittivity, and pydefect 0.10.1 for the correction", "known_error": "This sort of defect wasn't checked systematically, but donors' levels deeper than 0.1 eV were 0.4 eV from measured ones on average, and anion vacancies' 0.6 eV; formation energies were 0.5 eV off for Schottky and Frenkel pairs, nearly all in halides, and a like calculation of neutral oxygen vacancies was 0.8 eV off; those tests had no host whose gap r²SCAN closes."}, "notes": ["The values leave out spin–orbit coupling."], "caution": "Some of these results are doubtful; see the notes after them.", "structure": {"cell": {"a": 7.232, "b": 4.174, "c": 7.271, "beta": 109.65}, "sites": [["Ca", "1a", 0, 0, 0], ["Cd", "1e", 0.5, 0.5, 0], ["Sn", "1f", 0, 0.5, 0.5], ["Sn", "1g", 0.5, 0, 0.5], ["Se", "2m", 0.2599, 0, 0.764], ["Se", "2n", 0.2494, 0.5, 0.2411]], "relaxed_in": "r²SCAN+rVV10", "starting_structure": "a calculated one from the Alexandria database"}, "values": {"host_band_gap_eV": 0.27, "stable_charges": [0], "further_charges_may_be_stable": true, "transition_levels": [], "formation_energy_with_fermi_level_at_valence_band_top_eV": {"+2": 0.92, "0": 0.23}, "formation_energy_with_fermi_level_in_mid_gap_eV": 0.23, "growth_for_these_energies": {"favours_the_defect": "most", "chemical_potentials_from_elements_at_0_K_eV": {"Sn": 0.0, "Cd": -0.5}, "in_equilibrium_with": ["the phases into which the crystal would decompose, in its place", "solid CdSe from the Materials Project", "solid SnSe from the Materials Project"]}}, "ground_state": {"method": "r²SCAN+rVV10", "program": "our DFT code", "energy_above_hull_meV_per_atom": 81, "magnetic_order": "none"}, "notes_on_the_results": {"notes": ["Charges from +2 to 0 were calculated, in a supercell of 48 atoms whose images lie 11.0 Å apart. There, at one mean-value k-point, away from Γ, VASP relaxed twelve defect structures with PBEsol, and then, with r²SCAN+rVV10, the best at each charge that the defect held. A relaxation stops, often at its first step in the second functional, once it is predicted to gain under 4 meV more in the first or 8 meV in the second, and that gain is counted. One that runs out of steps may have up to 50 meV left. The size correction (after Kumagai and Oba) uses a static permittivity of 91 to 124 by axis, from our DFT code's perturbation theory with r²SCAN. That functional gives this crystal next to no gap, so the permittivity is a rough one, from a coarse k-mesh that avoids the points of high symmetry, and with the response to a field in HSE06.", "Aligned by the mean electrostatic potential, HSE06's valence-band top lies 0.16 eV below r²SCAN+rVV10's, and its conduction-band bottom 0.14 eV above r²SCAN+rVV10's, whose bands overlap by 0.03 eV with the supercell's settings. Since its bands meet or nearly do, r²SCAN+rVV10's edges needn't be the same states as HSE06's, so whatever rests on them is rough. Unless it is said below, a deep level stays put while those edges move, so its depth changes by that edge's shift.", "The defect is neutral at every Fermi level, with no level in the gap. No positive state was found to be stable in the gap (though the crossing (+2/0) lies only 0.34 eV inside the valence band).", "At a charge of 0, it has 6 Se at 2.76 to 3.19 Å, where Cd had 6 Se at 2.88 to 2.91 Å.", "These energies put the crystal 81 meV per atom above its competing phases of other formulas, so it is taken as level with them, which narrows the chemical potentials' range or fixes them.", "No run was made at a negative charge, since the search stops where PBEsol shows no level of the defect's own for more electrons, so such a state isn't ruled out.", "No growth is in equilibrium with so unstable a crystal. Its own atoms' chemical potentials are on average 0.08 eV higher than those that are used, and one element's may be many times that, which would shift the formation energies, but not the levels.", "At a charge of +2, where it isn't stable, the last carriers may be the band's own, which only so small a cell holds near the defect. Only the nearest neighbours are listed, so longer bonds may be left out.", "The remaining notes are on the crystal's structure and ground state.", "The ground state's bands, in r²SCAN+rVV10, touch or overlap only slightly, and that functional can close a real gap."]}, "run_times": {"this_property": ["Our DFT code, r²SCAN single point, 2 runs (8 atoms): 12 s (48 k-points) and 30 s (200 k-points) on 4 vCPUs (Intel Xeon).", "Our DFT code, r²SCAN single point with band energies, 2 runs (8 atoms, 120 k-points): 12 s (bands at 193 k-points) and 49 s (bands at 951 k-points) on 16 vCPUs.", "Our DFT code, r²SCAN single point with band energies, 2 runs (8 atoms): 22 s (120 k-points, bands at 10 k-points) and 24 s (96 k-points, bands at 4 k-points) on 4 vCPUs (Intel Xeon).", "Our DFT code, HSE06 single point with band energies, 2 runs (8 atoms, 80 k-points): 1.9 min (bands at 2 k-points) and 3.8 min (bands at 5 k-points) on 16 vCPUs.", "Our DFT code, r²SCAN DFPT permittivity and Born charges with their ground state (8 atoms, 48 k-points): 2.9 min on 16 vCPUs (Intel Xeon).", "Our DFT code, HSE06 DFPT permittivity and Born charges with their ground state (8 atoms, 48 k-points): 14 min on 32 vCPUs (Intel Xeon).", "Our DFT code, r²SCAN DFPT Γ-point phonons with their ground state (8 atoms, 48 k-points): 8.3 min on 16 vCPUs (Intel Xeon).", "pydefect, finite-size charge corrections, 8 runs: 2 to 3 s each on 4 vCPUs (AMD EPYC), summing to 21 s.", "Its runs, timed or not, include those on the perfect crystal, and any on an element, but not those behind its hull of competing phases."]}}